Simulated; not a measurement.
{"series": "Core levels after a step on α-cristobalite SiO₂(101) with 4.9 single silanols per nm²: first AlMe₂(OiPr) monomer binds at O–H and loses Me as CH₄; and in this step the radical H takes a hydrogen from the grafted group's L", "what_changes": "which ligand L reacts", "about": "These values are gathered from the members' own records, and the series may have further members that aren't given here. A pair of members is compared in the methods that have both. The methods disagree on it if two put it in opposite orders, each by more than any stated margin, and it's otherwise too close to tell if one is within that margin. Signs are counted likewise. A percentage is null where the mean size is within the margin. Agreement between methods doesn't show that they're right.", "quantities": [{"quantity": "Al 2p3/2 binding energy from the clean face's vacuum level, in eV", "methods_and_checks": ["Plane-wave PAW DFT in VASP 6.6.1, as the difference of total energies with and without a core hole, corrected on a surface for the hole's periodic images. Each functional takes the same structure, which r²SCAN+rVV10 in our DFT code relaxed, mostly from a learned potential's proposal. Each element's binding energies are tied to one measured line, so the functionals' agreement on their size shows little, and it's their changes between members that test them. The runs have a frozen core, and on our test molecules r²SCAN's 2p shifts of Al, Si, P and S were on average 6 to 7% larger than all-electron PySCF's, by up to 0.6 eV, and some metals' were off by as large a share or more. A small shift whose initial- and final-state parts nearly cancel can be off by a larger one. A member with unlike atoms of an element gives the sort that its note names. Unless the quantity names an element, that atom can be of another element from one member to the next, as the one that binds comes first. Outside metals each face has its own zero, its vacuum level, so a change of binding energy between faces includes that of their potentials, and spectra wouldn't show it as it stands. Members can differ in their site and coverage, and their own records have the known errors."], "members": [{"member": "Me", "note": "2p3/2 of Al in C4H9AlO, bonded to O and C, and to 2 O of the surface; its sort is unchecked against measurements", "r²SCAN": 79.58, "HSE06": 79.57, "PBEsol": 79.43}, {"member": "OiPr", "note": "2p3/2 of Al in C4H9AlO, bonded to O and C, and to 2 O of the surface; its sort is unchecked against measurements", "r²SCAN": 79.53, "HSE06": 79.51, "PBEsol": 79.39}], "agreement": {"margin": 0.1, "all methods": {"on_each_member's_sign": {"agree": 2, "disagree": 0}, "on_each_pair's_order": {"agree": 0, "disagree": 0, "too_close_to_tell": 1}}, "HSE06 against r²SCAN": {"on_each_member's_sign": {"agree": 2, "disagree": 0}, "on_each_pair's_order": {"agree": 0, "disagree": 0, "too_close_to_tell": 1}, "mean_difference": -0.015, "mean_absolute_difference_as_percent_of_the_mean_size": 0.0, "mean_absolute_difference_in_changes_between_members_as_percent_of_their_mean_size": null}, "PBEsol against r²SCAN": {"on_each_member's_sign": {"agree": 2, "disagree": 0}, "on_each_pair's_order": {"agree": 0, "disagree": 0, "too_close_to_tell": 1}, "mean_difference": -0.145, "mean_absolute_difference_as_percent_of_the_mean_size": 0.2, "mean_absolute_difference_in_changes_between_members_as_percent_of_their_mean_size": null}}}, {"quantity": "O 1s binding energy from the clean face's vacuum level, in eV", "methods_and_checks": ["Plane-wave PAW DFT in VASP 6.6.1, as the difference of total energies with and without a core hole, corrected on a surface for the hole's periodic images. Each functional takes the same structure, which r²SCAN+rVV10 in our DFT code relaxed, mostly from a learned potential's proposal. Each element's binding energies are tied to one measured line, so the functionals' agreement on their size shows little, and it's their changes between members that test them. The runs have a frozen core, and on our test molecules r²SCAN's 2p shifts of Al, Si, P and S were on average 6 to 7% larger than all-electron PySCF's, by up to 0.6 eV, and some metals' were off by as large a share or more. A small shift whose initial- and final-state parts nearly cancel can be off by a larger one. A member with unlike atoms of an element gives the sort that its note names. Unless the quantity names an element, that atom can be of another element from one member to the next, as the one that binds comes first. Outside metals each face has its own zero, its vacuum level, so a change of binding energy between faces includes that of their potentials, and spectra wouldn't show it as it stands. Members can differ in their site and coverage, and their own records have the known errors."], "members": [{"member": "Me", "note": "1s of O in C4H9AlO, bonded to C and Al; its sort is unchecked against measurements", "r²SCAN": 536.79, "HSE06": 536.76, "PBEsol": 536.91}, {"member": "OiPr", "note": "1s of O in C4H9AlO, bonded to C and Al; its sort is unchecked against measurements", "r²SCAN": 537.07, "HSE06": 537.04, "PBEsol": 537.19}], "agreement": {"margin": 0.1, "all methods": {"on_each_member's_sign": {"agree": 2, "disagree": 0}, "on_each_pair's_order": {"agree": 1, "disagree": 0}}, "HSE06 against r²SCAN": {"on_each_member's_sign": {"agree": 2, "disagree": 0}, "on_each_pair's_order": {"agree": 1, "disagree": 0}, "mean_difference": -0.03, "mean_absolute_difference_as_percent_of_the_mean_size": 0.0, "mean_absolute_difference_in_changes_between_members_as_percent_of_their_mean_size": 0.0}, "PBEsol against r²SCAN": {"on_each_member's_sign": {"agree": 2, "disagree": 0}, "on_each_pair's_order": {"agree": 1, "disagree": 0}, "mean_difference": 0.12, "mean_absolute_difference_as_percent_of_the_mean_size": 0.0, "mean_absolute_difference_in_changes_between_members_as_percent_of_their_mean_size": 0.0}}}, {"quantity": "C 1s binding energy from the clean face's vacuum level, in eV", "methods_and_checks": ["Plane-wave PAW DFT in VASP 6.6.1, as the difference of total energies with and without a core hole, corrected on a surface for the hole's periodic images. Each functional takes the same structure, which r²SCAN+rVV10 in our DFT code relaxed, mostly from a learned potential's proposal. Each element's binding energies are tied to one measured line, so the functionals' agreement on their size shows little, and it's their changes between members that test them. The runs have a frozen core, and on our test molecules r²SCAN's 2p shifts of Al, Si, P and S were on average 6 to 7% larger than all-electron PySCF's, by up to 0.6 eV, and some metals' were off by as large a share or more. A small shift whose initial- and final-state parts nearly cancel can be off by a larger one. A member with unlike atoms of an element gives the sort that its note names. Unless the quantity names an element, that atom can be of another element from one member to the next, as the one that binds comes first. Outside metals each face has its own zero, its vacuum level, so a change of binding energy between faces includes that of their potentials, and spectra wouldn't show it as it stands. Members can differ in their site and coverage, and their own records have the known errors."], "members": [{"member": "Me", "note": "1s of C in C4H9AlO, bonded to H, O and 2 C; its sort is unchecked against measurements", "r²SCAN": 291.75, "HSE06": 291.81, "PBEsol": 291.78}, {"member": "OiPr", "note": "1s of C in C4H9AlO, bonded to O and 2 C; its own record has a doubt; its sort is unchecked against measurements", "r²SCAN": 291.38, "HSE06": 291.44, "PBEsol": 291.33}], "agreement": {"margin": 0.1, "all methods": {"on_each_member's_sign": {"agree": 2, "disagree": 0}, "on_each_pair's_order": {"agree": 1, "disagree": 0}}, "HSE06 against r²SCAN": {"on_each_member's_sign": {"agree": 2, "disagree": 0}, "on_each_pair's_order": {"agree": 1, "disagree": 0}, "mean_difference": 0.06, "mean_absolute_difference_as_percent_of_the_mean_size": 0.0, "mean_absolute_difference_in_changes_between_members_as_percent_of_their_mean_size": 0.0}, "PBEsol against r²SCAN": {"on_each_member's_sign": {"agree": 2, "disagree": 0}, "on_each_pair's_order": {"agree": 1, "disagree": 0}, "mean_difference": -0.01, "mean_absolute_difference_as_percent_of_the_mean_size": 0.0, "mean_absolute_difference_in_changes_between_members_as_percent_of_their_mean_size": 21.6}}}, {"quantity": "shift from the substrate's own line, of a surface atom that the species has changed, in eV", "methods_and_checks": ["Plane-wave PAW DFT in VASP 6.6.1, as the difference of total energies with and without a core hole, corrected on a surface for the hole's periodic images. Each functional takes the same structure, which r²SCAN+rVV10 in our DFT code relaxed, mostly from a learned potential's proposal. Each element's binding energies are tied to one measured line, so the functionals' agreement on their size shows little, and it's their changes between members that test them. The runs have a frozen core, and on our test molecules r²SCAN's 2p shifts of Al, Si, P and S were on average 6 to 7% larger than all-electron PySCF's, by up to 0.6 eV, and some metals' were off by as large a share or more. A small shift whose initial- and final-state parts nearly cancel can be off by a larger one. A member with unlike atoms of an element gives the sort that its note names. Unless the quantity names an element, that atom can be of another element from one member to the next, as the one that binds comes first. Outside metals each face has its own zero, its vacuum level, so a change of binding energy between faces includes that of their potentials, and spectra wouldn't show it as it stands. Members can differ in their site and coverage, and their own records have the known errors."], "members": [{"member": "Me", "note": "1s of surface O bonded to Si, and to Al of the species; its sort is unchecked against measurements", "r²SCAN": -1.19, "HSE06": -1.21, "PBEsol": -1.14}, {"member": "OiPr", "note": "1s of surface O bonded to Si, and to Al of the species; its sort is unchecked against measurements", "r²SCAN": -1.22, "HSE06": -1.25, "PBEsol": -1.17}], "agreement": {"margin": 0.1, "all methods": {"on_each_member's_sign": {"agree": 2, "disagree": 0}, "on_each_pair's_order": {"agree": 0, "disagree": 0, "too_close_to_tell": 1}}, "HSE06 against r²SCAN": {"on_each_member's_sign": {"agree": 2, "disagree": 0}, "on_each_pair's_order": {"agree": 0, "disagree": 0, "too_close_to_tell": 1}, "mean_difference": -0.025, "mean_absolute_difference_as_percent_of_the_mean_size": 2.1, "mean_absolute_difference_in_changes_between_members_as_percent_of_their_mean_size": null}, "PBEsol against r²SCAN": {"on_each_member's_sign": {"agree": 2, "disagree": 0}, "on_each_pair's_order": {"agree": 0, "disagree": 0, "too_close_to_tell": 1}, "mean_difference": 0.05, "mean_absolute_difference_as_percent_of_the_mean_size": 4.1, "mean_absolute_difference_in_changes_between_members_as_percent_of_their_mean_size": null}}}]}